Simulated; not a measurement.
{"formula": "Ti2Fe3Sb2", "space_group": "R3m", "property": "relaxed structure and formation energy", "method": {"name": "r²SCAN", "program": "dft", "known_error": "On magnetic metals in our tests, it missed measured formation enthalpies by 0.08 eV per atom and volumes by 2% on average. Its competing phases and elements may have used any of our builds. Put on one zero, their energies agreed within 0.13 meV per atom in nine of ten, but about one magnetic run in fifty ended in another state."}, "notes": ["A learned potential took the relaxation's first steps, and DFT finished it. No distortion of lower symmetry was looked for, except any that an order of spins or orbitals brings, so the crystal may be unstable against one.", "The values with spin–orbit coupling rest on a further run, with no atom moved and the spins started along c. All the others leave it out.", "The hull is built from a list of measured and predicted phases of these elements, in the same method. Most of those were relaxed by a learned potential and then loosely by DFT, which in a few left the potential's cell as it was.", "In our tests the cohesive energies of 22 transition metals missed by 0.4 eV per atom on average, and a compound carries its elements' errors in proportion.", "A label such as Ti1 counts that element's sites, in the structure's order.", "The formation energy is relative to ω-Ti (lower in r²SCAN than its usual form), ferromagnetic bcc Fe and rhombohedral Sb.", "Our list of phases has no other structure of this formula, so none was compared.", "r²SCAN puts the magnetic metals Cr, Fe and Co too low in energy beside many of their compounds, so one that has been made can seem unstable, most of all where that element is among its competing phases. In our tests, the formation energies of CoSb, Co₂P, Zr₂Co, HfCo₂, FeGe, FeSi and Cr₃Si lay about 0.1 to 0.2 eV per atom above measured ones, but those of Pt's alloys with Cr or Fe (CrPt₃, FePt, FePt₃ and Fe₃Pt) lay about as far below.", "r²SCAN can give a metal moments that are too large, or that the real one lacks, and can choose the wrong order."], "caution": "Some of these results are doubtful; see the notes after them.", "structure": {"cell": {"a": 4.235, "c": 20.608}, "sites": [["Ti", "3a", 0, 0, 0], ["Ti", "3a", 0, 0, 0.4946], ["Fe", "3a", 0, 0, 0.1247], ["Fe", "3a", 0, 0, 0.6206], ["Fe", "3a", 0, 0, 0.8735], ["Sb", "3a", 0, 0, 0.2512], ["Sb", "3a", 0, 0, 0.7451]], "relaxed_in": "r²SCAN", "before_relaxation": {"source": "a calculated one from the Open Quantum Materials Database", "space_group": "R3m", "cell": {"a": 4.208, "c": 20.418}, "sites": [["Ti", "3a", 0, 0, 0], ["Ti", "3a", 0, 0, 0.4931], ["Fe", "3a", 0, 0, 0.1246], ["Fe", "3a", 0, 0, 0.6182], ["Fe", "3a", 0, 0, 0.8725], ["Sb", "3a", 0, 0, 0.252], ["Sb", "3a", 0, 0, 0.7434]]}}, "values": {"formation_energy_eV_per_atom": -0.223, "energy_above_hull_meV_per_atom": 101, "cohesive_energy_eV_per_atom": 4.29, "band_gap_eV": 0.0, "states_at_fermi_level_per_eV_per_atom": 0.2, "unenhanced_sommerfeld_coefficient_mJ_per_K2_per_mol_of_atoms": 0.47, "density_g_per_cm3": 7.89, "volume_Å3_per_atom": 15.25, "magnetic_order": "antiferromagnetic", "kind_of_order_is_decided_in_this_method": true, "net_moment_μB_per_formula_unit": 0.0, "formation_energy_with_spin_orbit_eV_per_atom": -0.221, "band_gap_with_spin_orbit_eV": 0.0, "states_at_fermi_level_with_spin_orbit_per_eV_per_atom": 0.2, "dimensions_of_bonding": 3, "is_polar": true, "nearest_neighbours_Å": {"Fe–Sb": 2.56, "Ti–Fe": 2.56}, "neighbours": {"Ti1": "5 Fe (1 at 2.57, 1 at 2.61 and 3 at 2.62 Å) and 6 Sb (3 at 2.93 and 3 at 2.97 Å)", "Ti2": "7 Fe (3 at 2.56, 1 at 2.60 and 3 at 2.62 Å) and 6 Sb (3 at 2.98 and 3 at 3.07 Å)", "Fe1": "4 Ti (3 at 2.56 and 1 at 2.57 Å), 4 Sb (1 at 2.61 and 3 at 2.62 Å) and 3 Fe at 2.97 Å", "Fe2": "4 Sb (3 at 2.56 and 1 at 2.57 Å), 4 Ti (1 at 2.60 and 3 at 2.62 Å) and 3 Fe at 2.95 Å", "Fe3": "4 Ti (1 at 2.61 and 3 at 2.62 Å), 4 Sb (3 at 2.61 and 1 at 2.65 Å) and 6 Fe (3 at 2.95 and 3 at 2.97 Å)", "Sb1": "7 Fe (3 at 2.56 and 4 at 2.61 Å) and 6 Ti (3 at 2.97 and 3 at 3.07 Å)", "Sb2": "5 Fe (1 at 2.57, 3 at 2.62 and 1 at 2.65 Å) and 6 Ti (3 at 2.93 and 3 at 2.98 Å)"}, "lowest_mixture_of_other_formulas": [{"formula": "TiSb", "space_group": "P6_3/mmc", "share_of_atoms": 0.571, "formation_energy_eV_per_atom": -0.567, "structure_is_from": "the Materials Project"}, {"formula": "Fe", "share_of_atoms": 0.429}], "energy_above_that_mixture_meV_per_atom": 101}, "notes_on_the_results": {"notes": ["The states at the Fermi level are averaged over about 0.1 eV. Its bands overlap so little that this average may be what gives it most of them, so they and the Sommerfeld coefficient are only rough.", "The relaxed crystal is itself among the listed phases, one from OQMD.", "In its magnetic order, a distortion strains the crystal by up to 0.5% and shifts atoms by up to 0.02 Å, which is averaged out in the structure that is given.", "It has no gap, as the valence and conduction bands overlap, by at least 0.10 eV.", "With spin–orbit coupling it has no gap, as the valence and conduction bands overlap by at least 0.12 eV. Without it there is none, as they overlap by at least 0.10 eV. The two overlaps come from different k-points, so a change in them needn't all be the coupling's.", "Its bands, in r²SCAN, touch or overlap only slightly, and that functional can close a real gap."]}, "run_times": {"relaxation_and_ground_state": ["The learned potential PET-OMat, first guess at the structure, which DFT may not use (7 atoms): 14 s on 4 vCPUs (AMD EPYC).", "r²SCAN single point, 7 runs (7 atoms, spin-polarised): from 31 s (108 k-points) to 4.2 min (500 k-points, light settings) on 4 vCPUs (AMD EPYC), summing to 9.9 min.", "r²SCAN single point, 2 runs (14 atoms, spin-polarised, light settings): 69 s (250 k-points) and 4.8 min (256 k-points) on 16 vCPUs (AMD EPYC).", "r²SCAN relaxation, 5 runs (spin-polarised): from 18 s (7 atoms, 392 k-points, 7 steps) to 51 s (14 atoms, 168 k-points, 7 steps) on 16 vCPUs (AMD EPYC), summing to 2.8 min.", "r²SCAN relaxation, 2 runs (7 atoms): 23 s (392 k-points, 7 steps) and 44 s (196 k-points, spin-polarised, 8 steps) on 4 vCPUs (AMD EPYC).", "r²SCAN single point, 8 runs (7 atoms): from 11 s (500 k-points, light settings) to 50 s (864 k-points, spin-polarised) on 4 vCPUs (AMD EPYC), summing to 3.1 min.", "r²SCAN single point, 12 runs (14 atoms, spin-polarised, light settings): from 9 s (196 k-points) to 31 s (250 k-points) on 16 vCPUs, summing to 3.7 min.", "r²SCAN relaxation (7 atoms, 196 k-points, spin-polarised, 8 steps): 36 s on 4 vCPUs (AMD EPYC).", "r²SCAN single point, 6 runs: from 11 s (7 atoms, 392 k-points) to 44 s (14 atoms, 196 k-points, spin-polarised) on 4 vCPUs (AMD EPYC), summing to 2.5 min.", "r²SCAN single point, 8 runs (14 atoms, spin-polarised): from 7 s (256 k-points, light settings) to 51 s (420 k-points) on 16 vCPUs (AMD EPYC), summing to 3.1 min.", "r²SCAN single point with band energies, 3 runs (14 atoms, 420 k-points, spin-polarised): from 55 s (bands at 38 k-points) to 96 s (bands at 299 k-points) on 16 vCPUs (AMD EPYC), summing to 3.5 min.", "r²SCAN single point with density of states (14 atoms, 96 k-points, 768-point k-mesh for the density of states, spin-polarised): 41 s on 16 vCPUs (AMD EPYC).", "r²SCAN+SOC single point with density of states (14 atoms, 96 k-points, 768-point k-mesh for the density of states): 2.2 min on 16 vCPUs (AMD EPYC).", "r²SCAN+SOC single point with band energies (14 atoms, 96 k-points, bands at 15 k-points): 69 s on 16 vCPUs (AMD EPYC).", "Together these used 7.3 vCPU-hours."]}}